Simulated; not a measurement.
{"formula": "C6H12Li2O12S2", "space_group": "P-1", "property": "phonon spectrum", "method": {"name": "harmonic phonons by finite displacements in r²SCAN+rVV10", "program": "The DFT code for the forces and phonopy 4.13 for the interpolation, with our own scripts for the force constants and sums", "known_error": "In our tests of r²SCAN on insulators without moments, the highest optical frequency at Γ, without any longitudinal shift, was typically 1.3% from the measured one (91 crystals) and the entropy at 298 K 1.2% (62), with nine in ten within about 6 and 4%, but one soft polar mode was 30% too low."}, "notes": ["The force constants are from frozen waves at 8 distinct wavevectors, on a superlattice that is at least 12 Å across.", "The LO–TO splitting is from Born charges and ε∞ found by perturbation theory with r²SCAN.", "The optical frequencies at Γ are without the shift of the longitudinal modes.", "The sums over the modes are given whether or not the crystal survives to each temperature, and leave out anharmonicity and thermal expansion.", "An instability between the calculated wavevectors could be missed, as could a weak one to a uniform strain.", "The Debye temperature is that of a Debye spectrum with the same mean frequency, and can lie far from the usual one, which rests on the sound waves.", "The dispersion's lines are in the reciprocal axes of the conventional cell, and run from Γ up to the wave that doubles the primitive cell. A point with * is interpolated, which is least sure for the lowest branches, and can make a real mode imaginary. At ζ = 0 the longitudinal modes have their shift for that direction. Only the lowest and the highest modes are listed, and … stands for the rest.", "Wavevectors q are in the reciprocal axes of the conventional cell.", "The remaining notes are on the crystal's structure and ground state.", "The gap in r²SCAN+rVV10 is typically 20 to 30% too narrow, by our tests."], "caution": "Some of these results are doubtful; see the notes after them.", "structure": {"cell": {"a": 6.196, "b": 7.092, "c": 8.088, "alpha": 72.7, "beta": 69.34, "gamma": 66.55}, "sites": [["Li", "2i", 0.1975, 0.318, 0.0997], ["H", "2i", 0.0928, 0.0071, 0.3101], ["H", "2i", 0.1787, 0.0953, 0.4203], ["H", "2i", 0.2849, 0.6739, 0.8733], ["H", "2i", 0.3489, 0.6967, 0.0837], ["H", "2i", 0.3609, 0.9042, 0.9478], ["H", "2i", 0.4679, 0.2195, 0.3959], ["C", "2i", 0.3409, 0.3938, 0.6075], ["C", "2i", 0.3581, 0.5504, 0.6691], ["C", "2i", 0.4816, 0.3425, 0.4407], ["O", "2i", 0.1084, 0.5684, 0.2243], ["O", "2i", 0.1454, 0.1112, 0.6552], ["O", "2i", 0.2026, 0.0796, 0.2992], ["O", "2i", 0.1996, 0.1686, 0.9173], ["O", "2i", 0.2183, 0.5919, 0.8348], ["O", "2i", 0.4336, 0.751, 0.9633], ["S", "2i", 0.1301, 0.2664, 0.7476]], "relaxed_in": "r²SCAN+rVV10", "starting_structure": "a measured one from the Crystallography Open Database"}, "values": {"has_imaginary_modes": false, "highest_frequency_cm-1": 3703, "optical_frequencies_at_gamma_cm-1": [82, 94, 110, 110, 136, 140, 145, 145, 157, 163, 173, 181, 183, 191, 199, 200, 203, 221, 242, 255, 258, 276, 278, 316, 322, 326, 338, 348, 359, 363, 366, 370, 418, 427, 447, 461, 478, 485, 487, 515, 517, 521, 529, 549, 555, 572, 581, 594, 611, 618, 625, 639, 639, 677, 682, 692, 731, 736, 750, 782, 835, 880, 889, 949, 976, 980, 1022, 1072, 1121, 1172, 1177, 1202, 1209, 1224, 1252, 1313, 1319, 1420, 1448, 1453, 1564, 1633, 1636, 1644, 1645, 1658, 1716, 3084, 3092, 3219, 3219, 3384, 3395, 3593, 3594, 3596, 3612, 3643, 3678], "highest_longitudinal_frequency_at_gamma_cm-1": 3703, "frequencies_at_zone_boundary_cm-1": {"q = (0, 0, 1/2)": [43, 62, 80, 82, 104, 115, 116, 134, 136, 140, 141, 147, 162, 167, 177, 183, 185, 208, 211, 223, 229, 231, 238, 263, 268, 280, 318, 319, 331, 338, 349, 355, 361, 372, 372, 426, 427, 444, 463, 484, 484, 488, 512, 513, 532, 535, 544, 545, 576, 589, 595, 600, 611, 639, 643, 653, 680, 685, 691, 730, 739, 752, 781, 840, 879, 889, 955, 975, 982, 1024, 1074, 1124, 1174, 1180, 1201, 1219, 1236, 1253, 1315, 1319, 1419, 1453, 1469, 1565, 1630, 1638, 1641, 1656, 1659, 1714, 3087, 3104, 3219, 3219, 3384, 3401, 3591, 3598, 3603, 3614, 3643, 3682], "q = (0, 1/2, 0)": [46, 62, 65, 89, 95, 100, 106, 114, 131, 146, 148, 152, 166, 167, 190, 190, 198, 198, 203, 216, 223, 226, 248, 257, 262, 299, 321, 321, 329, 332, 346, 355, 361, 374, 378, 417, 432, 450, 461, 488, 489, 491, 508, 515, 530, 537, 544, 546, 578, 578, 596, 614, 619, 634, 642, 645, 686, 691, 697, 728, 741, 752, 772, 835, 876, 895, 963, 966, 981, 1028, 1072, 1123, 1178, 1181, 1212, 1218, 1227, 1253, 1312, 1320, 1420, 1447, 1456, 1564, 1630, 1637, 1647, 1647, 1658, 1716, 3098, 3098, 3218, 3221, 3380, 3421, 3593, 3594, 3597, 3614, 3643, 3684], "q = (1/2, 1/2, 0)": [48, 63, 73, 85, 95, 105, 112, 120, 130, 144, 149, 152, 163, 167, 177, 182, 187, 196, 211, 216, 234, 243, 251, 255, 266, 282, 313, 324, 341, 345, 349, 354, 356, 372, 373, 414, 431, 446, 466, 483, 487, 487, 510, 515, 526, 529, 548, 554, 578, 578, 599, 601, 628, 635, 639, 666, 679, 687, 689, 728, 742, 762, 774, 836, 875, 895, 958, 965, 986, 1021, 1082, 1123, 1173, 1182, 1203, 1216, 1228, 1253, 1310, 1318, 1418, 1449, 1459, 1565, 1631, 1637, 1644, 1653, 1656, 1716, 3098, 3099, 3218, 3221, 3384, 3395, 3590, 3592, 3605, 3617, 3643, 3680], "q = (1/2, 1/2, 1/2)": [60, 61, 67, 86, 94, 106, 109, 124, 137, 141, 142, 149, 164, 166, 173, 187, 190, 211, 212, 223, 226, 226, 238, 252, 266, 291, 318, 319, 339, 345, 347, 352, 365, 371, 378, 414, 428, 449, 463, 482, 486, 492, 513, 517, 521, 536, 545, 546, 578, 580, 601, 610, 619, 640, 651, 662, 674, 684, 687, 728, 747, 755, 781, 836, 876, 895, 957, 966, 982, 1027, 1075, 1123, 1177, 1180, 1200, 1220, 1228, 1256, 1312, 1319, 1422, 1447, 1457, 1565, 1633, 1634, 1642, 1649, 1658, 1717, 3086, 3122, 3218, 3221, 3385, 3393, 3592, 3594, 3595, 3627, 3644, 3680], "q = (1/2, 0, 1/2)": [61, 63, 70, 92, 101, 103, 113, 127, 128, 140, 144, 151, 157, 166, 173, 179, 188, 199, 209, 223, 229, 232, 241, 268, 276, 280, 310, 323, 336, 343, 346, 352, 363, 373, 384, 416, 430, 447, 459, 479, 485, 495, 512, 522, 529, 531, 546, 557, 578, 581, 590, 616, 616, 632, 644, 660, 686, 687, 689, 729, 749, 770, 776, 837, 881, 890, 959, 974, 981, 1022, 1074, 1121, 1174, 1197, 1202, 1216, 1226, 1251, 1313, 1319, 1422, 1448, 1454, 1565, 1628, 1638, 1642, 1645, 1664, 1715, 3086, 3101, 3219, 3219, 3393, 3395, 3592, 3594, 3596, 3618, 3643, 3684], "q = (1/2, 0, 0)": [63, 65, 67, 82, 102, 110, 115, 122, 131, 141, 148, 155, 161, 166, 174, 187, 193, 196, 202, 203, 221, 230, 253, 268, 269, 285, 317, 327, 336, 346, 347, 352, 359, 366, 381, 422, 426, 443, 460, 483, 490, 493, 511, 519, 524, 533, 542, 552, 577, 588, 589, 611, 618, 644, 650, 661, 670, 686, 690, 731, 749, 756, 781, 837, 882, 890, 955, 975, 983, 1024, 1075, 1123, 1177, 1195, 1204, 1211, 1229, 1251, 1310, 1318, 1419, 1449, 1461, 1565, 1629, 1637, 1644, 1655, 1656, 1714, 3086, 3094, 3219, 3219, 3392, 3392, 3592, 3594, 3601, 3614, 3643, 3681], "q = (0, 1/2, 1/2)": [67, 73, 86, 91, 102, 108, 114, 123, 136, 138, 140, 158, 160, 166, 182, 183, 189, 202, 214, 219, 221, 235, 244, 260, 266, 278, 310, 321, 332, 341, 349, 350, 360, 372, 379, 418, 430, 444, 462, 480, 487, 492, 512, 524, 525, 530, 535, 565, 570, 585, 592, 607, 614, 638, 642, 662, 679, 684, 693, 731, 738, 745, 781, 839, 876, 895, 962, 967, 984, 1021, 1075, 1122, 1177, 1184, 1201, 1215, 1239, 1252, 1313, 1319, 1418, 1450, 1461, 1566, 1626, 1639, 1645, 1654, 1659, 1714, 3082, 3122, 3218, 3221, 3380, 3406, 3591, 3593, 3601, 3615, 3643, 3683]}, "dispersion_cm-1": {"(ζ, 0, 0)": {"ζ = 0": [0, 0, 0, 82, 94, 110, 110, 138, 140, 145, 145, 157, 165, 173, 182, 183, 192, "…", 3595, 3601, 3612, 3643, 3681], "ζ = 1/4*": [40, 47, 71, 82, 101, 108, 112, 127, 137, 138, 140, 149, 160, 170, 180, "…", 3595, 3601, 3613, 3643, 3681], "ζ = 1/2": [63, 65, 67, 82, 102, 110, 115, 122, 131, 141, 148, 155, 161, 166, 174, "…", 3594, 3601, 3614, 3643, 3681]}, "(0, ζ, 0)": {"ζ = 0": [0, 0, 0, 82, 94, 110, 110, 136, 140, 145, 146, 157, 164, 173, 181, 183, 191, "…", 3595, 3598, 3612, 3643, 3684], "ζ = 1/4*": [28, 39, 59, 79, 90, 106, 113, 118, 139, 146, 149, 157, 163, 169, 183, "…", 3594, 3597, 3613, 3643, 3684], "ζ = 1/2": [46, 62, 65, 89, 95, 100, 106, 114, 131, 146, 148, 152, 166, 167, 190, "…", 3594, 3597, 3613, 3643, 3684]}, "(0, 0, ζ)": {"ζ = 0": [0, 0, 0, 82, 94, 110, 110, 136, 140, 145, 145, 157, 168, 173, 181, 183, 191, 200, "…", 3595, 3606, 3612, 3643, 3682], "ζ = 1/4*": [25, 42, 63, 78, 100, 109, 114, 133, 137, 141, 148, 149, 165, 172, 180, "…", 3597, 3605, 3613, 3643, 3682], "ζ = 1/2": [43, 62, 80, 82, 104, 115, 116, 134, 136, 140, 141, 147, 162, 167, 177, "…", 3598, 3603, 3614, 3643, 3682]}}, "density_of_states": {"bin_width_cm-1": 200, "percent_of_modes": [17, 17, 16, 12, 6, 5, 6, 4, 6, 0, 0, 0, 0, 0, 0, 2, 3, 3, 3]}, "mean_frequency_cm-1": 975, "mean_frequency_by_element_cm-1": {"Li": 345, "H": 1688, "C": 887, "O": 464, "S": 656}, "debye_temperature_of_the_mean_frequency_K": 1870, "widest_gap_cm-1": 1364, "branch_groups": [{"branches": 26, "range_cm-1": [0, 299], "kinetic_energy_percent": {"O": 72, "C": 10}}, {"branches": 9, "range_cm-1": [310, 388], "kinetic_energy_percent": {"O": 48, "Li": 33, "C": 10}}, {"branches": 2, "range_cm-1": [414, 434], "kinetic_energy_percent": {"Li": 62, "O": 28}}, {"branches": 1, "range_cm-1": [442, 450], "kinetic_energy_percent": {"C": 51, "O": 42}}, {"branches": 1, "range_cm-1": [459, 466], "kinetic_energy_percent": {"C": 52, "H": 26, "O": 19}}, {"branches": 3, "range_cm-1": [478, 495], "kinetic_energy_percent": {"H": 38, "O": 34, "C": 23}}, {"branches": 17, "range_cm-1": [506, 712], "kinetic_energy_percent": {"H": 49, "O": 26, "C": 14}}, {"branches": 4, "range_cm-1": [728, 782], "kinetic_energy_percent": {"H": 50, "C": 36}}, {"branches": 1, "range_cm-1": [835, 840], "kinetic_energy_percent": {"C": 44, "O": 42, "H": 11}}, {"branches": 1, "range_cm-1": [875, 882], "kinetic_energy_percent": {"H": 65, "C": 34}}, {"branches": 1, "range_cm-1": [889, 895], "kinetic_energy_percent": {"H": 69, "C": 30}}, {"branches": 3, "range_cm-1": [949, 986], "kinetic_energy_percent": {"H": 62, "C": 19, "O": 18}}, {"branches": 1, "range_cm-1": [1021, 1041], "kinetic_energy_percent": {"O": 80, "S": 11}}, {"branches": 1, "range_cm-1": [1072, 1082], "kinetic_energy_percent": {"O": 53, "C": 24, "S": 21}}, {"branches": 1, "range_cm-1": [1121, 1131], "kinetic_energy_percent": {"C": 53, "H": 34}}, {"branches": 5, "range_cm-1": [1171, 1243], "kinetic_energy_percent": {"O": 46, "S": 34, "C": 13}}, {"branches": 1, "range_cm-1": [1251, 1256], "kinetic_energy_percent": {"H": 78, "C": 17}}, {"branches": 2, "range_cm-1": [1310, 1321], "kinetic_energy_percent": {"C": 74, "H": 14, "O": 12}}, {"branches": 1, "range_cm-1": [1418, 1422], "kinetic_energy_percent": {"C": 84, "H": 15}}, {"branches": 2, "range_cm-1": [1447, 1481], "kinetic_energy_percent": {"H": 49, "C": 45}}, {"branches": 1, "range_cm-1": [1564, 1566], "kinetic_energy_percent": {"H": 54, "C": 42}}, {"branches": 5, "range_cm-1": [1626, 1664], "kinetic_energy_percent": {"H": 61, "C": 34}}, {"branches": 1, "range_cm-1": [1714, 1717], "kinetic_energy_percent": {"H": 94}}, {"branches": 2, "range_cm-1": [3081, 3134], "kinetic_energy_percent": {"H": 94}}, {"branches": 2, "range_cm-1": [3218, 3221], "kinetic_energy_percent": {"H": 92}}, {"branches": 2, "range_cm-1": [3379, 3424], "kinetic_energy_percent": {"H": 94}}, {"branches": 4, "range_cm-1": [3590, 3627], "kinetic_energy_percent": {"H": 95}}, {"branches": 1, "range_cm-1": [3642, 3644], "kinetic_energy_percent": {"H": 93}}, {"branches": 1, "range_cm-1": [3678, 3703], "kinetic_energy_percent": {"H": 93}}], "zero_point_energy_meV_per_atom": 181.3, "vibrational_free_energy_meV_per_atom": {"50 K": 181, "100 K": 180, "200 K": 175, "298 K": 165, "600 K": 111, "1000 K": -3}, "vibrational_entropy_J_per_K_mol_atoms": {"50 K": 0.9, "100 K": 3.0, "200 K": 7.6, "298 K": 11.8, "600 K": 22.2, "1000 K": 31.9}, "isochoric_heat_capacity_J_per_K_mol_atoms": {"50 K": 1.8, "100 K": 4.6, "200 K": 9.0, "298 K": 12.1, "600 K": 17.5, "1000 K": 20.5}, "isochoric_specific_heat_at_298_K_J_per_g_K": 1.17, "mean_on_site_force_constant_N_per_m": {"Li": 55, "H": 260, "C": 764, "O": 461, "S": 1172}, "rms_displacement_along_one_axis_at_298_K_Å": {"Li": 0.147, "H": 0.187, "C": 0.11, "O": 0.137, "S": 0.107}, "rms_displacement_along_one_axis_at_0_K_Å": {"Li": 0.092, "H": 0.141, "C": 0.058, "O": 0.07, "S": 0.046}, "rms_displacement_by_axis_at_298_K_Å": {"Li": {"a": 0.149, "b": 0.144, "c": 0.141}, "H": {"a": 0.192, "b": 0.176, "c": 0.174}, "C": {"a": 0.111, "b": 0.104, "c": 0.106}, "O": {"a": 0.138, "b": 0.133, "c": 0.13}, "S": {"a": 0.107, "b": 0.103, "c": 0.102}}}, "ground_state": {"method": "r²SCAN+rVV10", "program": "dft", "energy_above_hull_meV_per_atom": 104, "magnetic_order": "none"}, "notes_on_the_results": {"notes": ["The zone's boundary is listed only where a wave doubles the cell. The softest mode there has 70% of its kinetic energy on O and 16% on S.", "The displacements are rough, since they rest on long waves that slide layers, chains or molecules past one another.", "The remaining notes are on the crystal's structure and ground state.", "Its volume ends 6% smaller than in the measured structure from which it began. The calculation leaves out thermal and zero-point expansion."]}, "run_times": {"this_property": ["r²SCAN+rVV10 single point, 460 runs: from 7 s (34 atoms, 96 k-points) to 64 s (68 atoms, 48 k-points) on 16 vCPUs, summing to 3.1 h.", "r²SCAN DFPT permittivity and Born charges with their ground state (34 atoms, 48 k-points, further k-points of its own for the field's response): 30 s on 16 vCPUs (Intel Xeon).", "phonopy, phonon spectrum and thermal properties from given force constants (34 atoms): 80 s on 4 vCPUs (Intel Xeon).", "phonopy, phonon density of states from given force constants (34 atoms): 29 s on 4 vCPUs (Intel Xeon).", "phonopy, phonon dispersion from given force constants (34 atoms): 2 s on 4 vCPUs (Intel Xeon).", "Together these used 49 vCPU-hours."]}}